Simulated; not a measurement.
{"series": "A molecule breaks one of a surface atom's bonds (the proton's relay: none; the surface: β-Si₃N₄(0001) with 6.0 Cl and 6.0 NH per nm²; the site: 1; the bond: to *NH (a back bond); the atom's end groups: Cl; the atom's bonds to the solid: 3)", "what_changes": "the etchant", "about": "These values are gathered from the members' own records, and the series may have further members that aren't given here. A pair of members is compared in the methods that have both. The methods disagree on it if two put it in opposite orders, each by more than any stated margin, and it's otherwise too close to tell if one is within that margin. Signs are counted likewise. A percentage is null where the mean size is within the margin. Agreement between methods doesn't show that they're right.", "quantities": [{"quantity": "the adsorption energy, in eV", "methods_and_checks": ["Plane-wave PAW DFT on slabs in VASP 6.6.1, with no zero-point terms. A learned potential proposed the structures, r²SCAN+rVV10 converged them, and any other method is a single point on those. Where 17 saddles from the same search were set against experiments, mostly for small molecules on silicon and metals, r²SCAN+rVV10's energy from the gas was off by 0.38 eV on average (70% of their mean size), and too low in 16. Against seven measured activation energies of eliminations from silanes, halodisilanes and germanes in the gas, r²SCAN+rVV10 with zero-point terms was off by 0.18 eV on average (8%), and missed our mark on the changes between like reactions (0.28 eV off, or about 100% of their mean size). On those molecules ωB97M-V (7%) and CCSD(T) (5%) met our marks. The highest step of one atom's removal didn't predict the measured activation energies of eight whole etches of Si and SiO₂, and missed our mark. Three of those, all by halogens or their atoms, had a stage for which no path to a stable product was found, and the other five were off by 0.8 eV on average (about 80%). These checks, and any counts of repeated searches, are from calculations in our DFT code, another code. The quickest 26 of 28 steps that were searched afresh in both codes had the same sort of outcome, though in one a search found only a part of the path. Their r²SCAN+rVV10 barriers and other energies differed by a mean 0.018 eV (under 2%), and by at most 0.05 eV but for two reaction energies (0.13 and 0.28 eV), whose searches probably found different products. The other 2 weren't compared. RPBE has no dispersion term, so can put a state that dispersion binds, as it does a large adsorbed molecule, far too high. The methods' agreement is therefore also counted without it. A value “on a cluster” is a hybrid's on the slab, corrected to the named method on a cluster that is cut from it, and so isn't independent of that hybrid's."], "members": [{"member": "HCl", "note": "Its own record lists a doubt. The bond may stay as a dative one, so this is an addition across it.", "r²SCAN+rVV10": -0.17, "CCSD(T) on a cluster": -0.16, "HSE06-D3(BJ)": -0.19, "rev-vdW-DF2": -0.16, "RPBE": 0.04, "ωB97M-V on a cluster": -0.16}, {"member": "HF", "note": "Its own record lists a doubt. Its path passes a lower adduct in which the bond stays as a dative one (intermediate 1), and like steps that are written as additions stop at that adduct.", "r²SCAN+rVV10": -0.17, "CCSD(T) on a cluster": -0.12, "HSE06-D3(BJ)": -0.14, "rev-vdW-DF2": -0.14, "RPBE": 0.0, "ωB97M-V on a cluster": -0.14}, {"member": "H₂O", "note": "Its own record lists a doubt. The bond may stay as a dative one, so this is an addition across it.", "r²SCAN+rVV10": -0.17, "CCSD(T) on a cluster": -0.15, "HSE06-D3(BJ)": -0.16, "rev-vdW-DF2": -0.15, "RPBE": 0.03, "ωB97M-V on a cluster": -0.15}], "agreement": {"margin": 0.03, "all methods but CCSD(T) on a cluster and RPBE and ωB97M-V on a cluster": {"on_each_member's_sign": {"agree": 3, "disagree": 0}, "on_each_pair's_order": {"agree": 0, "disagree": 0, "too_close_to_tell": 3}}, "all methods": {"on_each_member's_sign": {"agree": 0, "disagree": 1, "too_close_to_tell": 2}, "on_each_pair's_order": {"agree": 0, "disagree": 1, "too_close_to_tell": 2}}, "HSE06-D3(BJ) against r²SCAN+rVV10": {"on_each_member's_sign": {"agree": 3, "disagree": 0}, "on_each_pair's_order": {"agree": 0, "disagree": 0, "too_close_to_tell": 3}, "mean_difference": 0.00667, "mean_absolute_difference_as_percent_of_the_mean_size": 11.8, "mean_absolute_difference_in_changes_between_members_as_percent_of_their_mean_size": null}, "rev-vdW-DF2 against r²SCAN+rVV10": {"on_each_member's_sign": {"agree": 3, "disagree": 0}, "on_each_pair's_order": {"agree": 0, "disagree": 0, "too_close_to_tell": 3}, "mean_difference": 0.02, "mean_absolute_difference_as_percent_of_the_mean_size": 11.8, "mean_absolute_difference_in_changes_between_members_as_percent_of_their_mean_size": null}, "CCSD(T) on a cluster against r²SCAN+rVV10": {"on_each_member's_sign": {"agree": 3, "disagree": 0}, "on_each_pair's_order": {"agree": 0, "disagree": 0, "too_close_to_tell": 3}, "mean_difference": 0.0267, "mean_absolute_difference_as_percent_of_the_mean_size": 15.7, "mean_absolute_difference_in_changes_between_members_as_percent_of_their_mean_size": null}, "RPBE against r²SCAN+rVV10": {"on_each_member's_sign": {"agree": 0, "disagree": 1, "too_close_to_tell": 2}, "on_each_pair's_order": {"agree": 0, "disagree": 0, "too_close_to_tell": 3}, "mean_difference": 0.193, "mean_absolute_difference_as_percent_of_the_mean_size": 113.7, "mean_absolute_difference_in_changes_between_members_as_percent_of_their_mean_size": null}, "ωB97M-V on a cluster against r²SCAN+rVV10": {"on_each_member's_sign": {"agree": 3, "disagree": 0}, "on_each_pair's_order": {"agree": 0, "disagree": 0, "too_close_to_tell": 3}, "mean_difference": 0.02, "mean_absolute_difference_as_percent_of_the_mean_size": 11.8, "mean_absolute_difference_in_changes_between_members_as_percent_of_their_mean_size": null}}}, {"quantity": "the reaction energy, in eV", "methods_and_checks": ["Plane-wave PAW DFT on slabs in VASP 6.6.1, with no zero-point terms. A learned potential proposed the structures, r²SCAN+rVV10 converged them, and any other method is a single point on those. Where 17 saddles from the same search were set against experiments, mostly for small molecules on silicon and metals, r²SCAN+rVV10's energy from the gas was off by 0.38 eV on average (70% of their mean size), and too low in 16. Against seven measured activation energies of eliminations from silanes, halodisilanes and germanes in the gas, r²SCAN+rVV10 with zero-point terms was off by 0.18 eV on average (8%), and missed our mark on the changes between like reactions (0.28 eV off, or about 100% of their mean size). On those molecules ωB97M-V (7%) and CCSD(T) (5%) met our marks. The highest step of one atom's removal didn't predict the measured activation energies of eight whole etches of Si and SiO₂, and missed our mark. Three of those, all by halogens or their atoms, had a stage for which no path to a stable product was found, and the other five were off by 0.8 eV on average (about 80%). These checks, and any counts of repeated searches, are from calculations in our DFT code, another code. The quickest 26 of 28 steps that were searched afresh in both codes had the same sort of outcome, though in one a search found only a part of the path. Their r²SCAN+rVV10 barriers and other energies differed by a mean 0.018 eV (under 2%), and by at most 0.05 eV but for two reaction energies (0.13 and 0.28 eV), whose searches probably found different products. The other 2 weren't compared. RPBE has no dispersion term, so can put a state that dispersion binds, as it does a large adsorbed molecule, far too high. The methods' agreement is therefore also counted without it. A value “on a cluster” is a hybrid's on the slab, corrected to the named method on a cluster that is cut from it, and so isn't independent of that hybrid's."], "members": [{"member": "HCl", "note": "Its own record lists a doubt. The bond may stay as a dative one, so this is an addition across it.", "r²SCAN+rVV10": 1.76, "CCSD(T) on a cluster": 1.87, "HSE06-D3(BJ)": 1.72, "rev-vdW-DF2": 1.66, "RPBE": 2.46, "ωB97M-V on a cluster": 1.8}, {"member": "HF", "note": "Its path reached no stable product. Its path passes a lower adduct in which the bond stays as a dative one (intermediate 1), and like steps that are written as additions stop at that adduct."}, {"member": "H₂O", "note": "Its own record lists a doubt. The bond may stay as a dative one, so this is an addition across it. It's to the lowest product found.", "r²SCAN+rVV10": 1.42, "HSE06-D3(BJ)": 1.53, "rev-vdW-DF2": 1.4, "RPBE": 2.18}], "agreement": {"margin": 0.03, "all methods but CCSD(T) on a cluster and RPBE and ωB97M-V on a cluster": {"on_each_member's_sign": {"agree": 2, "disagree": 0}, "on_each_pair's_order": {"agree": 1, "disagree": 0}}, "all methods": {"on_each_member's_sign": {"agree": 2, "disagree": 0}, "on_each_pair's_order": {"agree": 1, "disagree": 0}}, "HSE06-D3(BJ) against r²SCAN+rVV10": {"on_each_member's_sign": {"agree": 2, "disagree": 0}, "on_each_pair's_order": {"agree": 1, "disagree": 0}, "mean_difference": 0.035, "mean_absolute_difference_as_percent_of_the_mean_size": 4.7, "mean_absolute_difference_in_changes_between_members_as_percent_of_their_mean_size": 44.1}, "rev-vdW-DF2 against r²SCAN+rVV10": {"on_each_member's_sign": {"agree": 2, "disagree": 0}, "on_each_pair's_order": {"agree": 1, "disagree": 0}, "mean_difference": -0.06, "mean_absolute_difference_as_percent_of_the_mean_size": 3.8, "mean_absolute_difference_in_changes_between_members_as_percent_of_their_mean_size": 23.5}, "RPBE against r²SCAN+rVV10": {"on_each_member's_sign": {"agree": 2, "disagree": 0}, "on_each_pair's_order": {"agree": 1, "disagree": 0}, "mean_difference": 0.73, "mean_absolute_difference_as_percent_of_the_mean_size": 45.9, "mean_absolute_difference_in_changes_between_members_as_percent_of_their_mean_size": 17.6}}}]}